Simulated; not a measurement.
{"formula": "RbKNaBr3", "space_group": "P2_1/m", "property": "effective masses", "method": {"name": "r²SCAN+rVV10 without spin–orbit coupling or phonons, as the bare bands' conductivity masses, averaged over each edge's carriers at 300 K", "program": "The DFT code and BoltzTraP2 26.3.1", "known_error": "In our tests against HSE06 with spin–orbit coupling, r²SCAN's mean masses were 8% off for the electrons of 12 semiconductors and 13% off for the holes of nine, which were mostly too light."}, "notes": ["A carrier's mass is the harmonic mean over directions.", "The distance to the next band is the least at one k-point, among the states within 0.1 eV of the edge.", "Values are capped at 50 mₑ. A heavier mass is only rough, and the interpolation's noise can make it far too light.", "The remaining notes are on the crystal's structure and ground state.", "The gap of a halide in r²SCAN+rVV10 is typically 25 to 35% too narrow, by our tests."], "caution": "The crystal's structure or ground state is in some doubt; see the notes after the results.", "values": {"electron_mass_mₑ": 0.39, "electron_masses_by_direction_mₑ": {"along b": 0.38, "at 22° from a": 0.39, "at 4° from [101]": 0.4}, "electron_density_of_states_mass_mₑ": 0.38, "effective_density_of_conduction_states_at_300_K_per_cm3": 5.9e+18, "conduction_bottom_at": "Γ", "distance_to_the_next_conduction_band_eV": 1.04, "hole_mass_mₑ": 1.6, "hole_masses_by_direction_mₑ": {"along a": 0.56, "along b": "over 50", "normal to the ab plane": "over 50"}, "hole_density_of_states_mass_mₑ": 6.8, "effective_density_of_valence_states_at_300_K_per_cm3": 4.5e+20, "valence_top_at": "Γ", "distance_to_the_next_valence_band_eV": 0.0}, "structure": {"cell": {"a": 7.956, "b": 4.498, "c": 11.653, "beta": 102.25}, "sites": [["Rb", "2e", 0.3484, 0.25, 0.3163], ["K", "2e", 0.7622, 0.25, 0.0523], ["Na", "2e", 0.1265, 0.25, 0.64], ["Br", "2e", -0.0474, 0.25, 0.8318], ["Br", "2e", 0.4417, 0.25, 0.8252], ["Br", "2e", 0.7727, 0.25, 0.4832]], "relaxed_in": "r²SCAN+rVV10", "starting_structure": "a calculated one from the Alexandria database"}, "ground_state": {"method": "r²SCAN+rVV10", "program": "dft", "energy_above_hull_meV_per_atom": 30, "magnetic_order": "none"}, "notes_on_the_results": {"notes": ["Holes, whose edge lies at Γ: 0.56 mₑ along a, 79 along b and 110 normal to the ab plane, with a harmonic mean of 1.65. Their density-of-states mass, with all bands and valleys, is 6.80 mₑ. At the edge's own wavevector, the next band lies 0.03 eV lower. Among the states within 0.1 eV of the edge, that vertical distance falls to zero.", "The remaining notes are on the crystal's structure and ground state.", "The crystal's relaxation moved far from the starting structure."]}, "run_times": {"this_property": ["r²SCAN+rVV10 single point with band energies, 6 runs (12 atoms, 24 k-points): from 4 s (bands at 35 k-points) to 30 s (bands at 320 k-points) on 16 vCPUs, summing to 1.9 min.", "BoltzTraP2, band interpolation and Boltzmann transport (12 atoms, 9 bands, 596 irreducible k-points): 24 s on 4 vCPUs (Intel Xeon).", "Together these used 31 vCPU-minutes."]}}